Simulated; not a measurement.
{"material": "P-3m1 PtSe₂(0001) on P4/nmm CuMnAs(100)", "family": "joints between two conductors", "design": {"substrate": "CuMnAs", "film": "PtSe2", "fit": 1}, "method": "One abrupt interface between two stoichiometric slabs in vacuum, at 0 K, with the film strained to the substrate. Indices are on the axes of each space group's standard setting. Each crystal was relaxed beforehand in r²SCAN+rVV10 in VASP. The learned potential PET-MAD ranked its faces and endings, and with D3 chose the arrangement, and but for magnetic metals and some other magnets set the film's thinning and inner displacements and each slab's far face, which DFT holds as they are. r²SCAN+rVV10 in our DFT code (PAW, 480 eV, dipole correction) relaxed up to 6 Å on each side of the interface, and the same atoms of each slab alone, for up to three pairs of endings. The values are those of the pair with the highest work of separation less the cost of its two cuts, which is the potential's less what the bare slabs gain in DFT.", "check_against_measurements": {"summary": "The works were compared with published values for 30 pairs. The 6 pairs of solid elements, whose values rest on estimated surface energies, were 0.27 J/m² off (root mean square), but the 24 of a metal on a carbide, nitride or boride, mostly measured as liquid drops and then raised by 28% (the median by which the solid metals' calculated surface energies exceed their liquids' measured surface tensions), were 1.3 J/m² too high on average, and their differences hardly beat predicting none (1.15 against 1.26 J/m²). The work functions of 41 faces, nearly all of elements, were 0.31 eV off, and 0.11 eV too low on average. Works between other compounds, and the distance, are unchecked. About a fifth of the library was added after this comparison: most of its magnets, ordered alloys and semimetals, every crystal of over 24 atoms, and those with Pr, Nd or a noble gas.", "properties": {"work of separation": {"bar": "missed, with an error in a change of 1.18 J/m², against a bar of 0.45 and 1.44 for predicting no change", "least_change_taken_as_resolved": "1.45 J/m²"}, "contact potential": {"bar": "missed, with an error in a change of 0.41 eV, against a bar of 0.30 and 0.82 for predicting no change", "least_change_taken_as_resolved": "0.45 eV"}}}, "warnings": ["r²SCAN often makes a magnetic metal's moments too large, as it may CuMnAs's.", "Nothing tests how far the two crystals would react in time, or whether this interface could be grown. Other faces, endings or oxygen contents can give very different values."], "caution": "Some of these results are doubtful; see the notes after them.", "substrate": {"formula": "CuMnAs", "space_group": "P4/nmm", "lattice_lengths_A": [3.777, 3.777, 6.269], "face": "(100)", "cells_in_the_ending": 1, "outer_planes_before_relaxing": "CuMnAs, CuMnAs at 1.9 Å", "on_the_relaxed_bare_face": "each element's outermost atom lies at a depth of 0.0 Å for As, 0.3 Å for Cu and 0.4 Å for Mn", "space_group_note": "The group is that without the spins. The cell was relaxed in a magnetic order of lower symmetry.", "bare_work_function_eV": 4.26}, "film": {"formula": "PtSe2", "space_group": "P-3m1", "lattice_lengths_A": [3.73, 3.73, 5.346], "face": "(0001)", "cells_in_the_ending": 1, "outer_planes_before_relaxing": "Se, Pt at 1.3 Å, Se at 2.6 Å", "on_the_relaxed_bare_face": "each element's outermost atom lies at a depth of 0.0 Å for Se and 1.3 Å for Pt", "note": "The lattice lengths are the unstrained crystal's, and the bare levels the strained film's.", "bare_work_function_eV": 4.94}, "fit": "2 cells of PtSe₂(0001) on 1 of CuMnAs(100), with [11-20] along [010], in 23.7 Å² and 39 atoms; the film is strained by +1.2% and −3.0% in the plane and +1.6% along its normal", "values": {"work_of_separation_J_per_m2": 0.69, "shortest_distance_across_A": 2.44, "contact_potential_eV": 0.68}, "standard_errors": {"contact_potential_eV": 0.17}, "definitions": {"work_of_separation_J_per_m2": "The energy to part the interface into two relaxed slabs, with the film still strained.", "shortest_distance_across_A": "The shortest distance between an atom of the substrate and one of the film.", "contact_potential_eV": "The film's work function less the substrate's, on the bare faces that join.", "standard_errors": "Rough allowances for tied endings, a field in a slab, charge in r²SCAN's bands or a semimetal's gap on the k-mesh. They aren't statistical, and leave out the method's own error."}, "search": ["the learned potential PET-MAD, with D3's dispersion, relaxed 32 placings, and has a work of separation of 1.57 J/m² for this one", "CuMnAs ends, before relaxing and in one cell of its face, in CuMnAs, CuMnAs at 1.9 Å", "PtSe₂ ends, before relaxing and in one cell of its face, in Se, Pt at 1.3 Å, Se at 2.6 Å", "the potential has no spin, and was given Ti in place of Mn", "in the search, magnetic CuMnAs kept its bulk's structure throughout"], "other_endings": [], "bonding": "shortest distance across 2.44 Å (Se–Cu, the film's atom first); contacts within 1.17 times their covalent radii and 0.7 Å of both atoms' shortest: Se–Cu 4.2 per nm² at 2.44 Å, Se–Mn 8.4 per nm² at 2.53 Å", "magnetism": ["bulk CuMnAs is antiferromagnetic, with 4.0 µB on Mn, which came lowest from 8 collinear starts in VASP's r²SCAN before it was relaxed, by 18 meV for each magnetic atom; longer and non-collinear orders weren't tried, and the real crystal's may differ", "in our DFT code's spheres, which differ from VASP's, its magnetic atoms nearest the interface have 4.0 µB on Mn, against 4.1 µB on Mn at the bare face; inside the slab they have 3.9 µB on Mn", "CuMnAs's cells are counted as magnetic ones, and its slab's moments needn't cancel", "with spins started as in the bulk, the joined cell has −5.0 µB, and its parts −4.9"], "moments_of_the_structures_atoms_bohr_magnetons": [-4.13, -0.02, -0.04, 3.88, -0.01, -0.01, -3.93, -0.0, -0.01, 3.92, -0.01, -0.01, -3.92, -0.0, -0.02, 3.8, -0.01, 0.01, -4.01, -0.04, -0.09, 0.0, 0.0, 0.0, 0.0, 0.01, -0.0, -0.0, 0.12, -0.0, 0.0, 0.0, 0.0, 0.01, 0.01, 0.0, 0.05, 0.01, -0.02], "structure": {"cell_A": [[3.777, 0.0, 0.0], [0.0, 6.269, 0.0], [0.0, 0.0, 40.32]], "symbols": "Mn Cu As Mn Cu As Mn Cu As Mn Cu As Mn Cu As Mn Cu As Mn Cu As Se Pt Se Se Pt Se Se Pt Se Se Pt Se Se Pt Se Se Pt Se", "substrate_atoms": 21, "positions_from_the_learned_potential_A": [[0.0, 2.13, 6.57], [1.89, 0.0, 6.57], [0.0, 4.61, 6.57], [1.89, 4.14, 8.46], [0.0, 0.0, 8.46], [1.89, 1.66, 8.46], [0.0, 2.13, 10.35], [1.89, 0.0, 10.35], [0.0, 4.61, 10.35], [1.89, 4.14, 12.23], [0.0, 0.0, 12.23], [1.89, 1.66, 12.23], [0.0, 2.13, 14.12], [1.89, 0.0, 14.12], [0.0, 4.61, 14.12], [1.89, 4.14, 16.01], [0.0, 0.0, 16.01], [1.89, 1.66, 16.01], [0.0, 2.13, 17.9], [1.89, 0.0, 17.9], [0.0, 4.61, 17.9], [1.87, 3.12, 33.75], [3.75, 4.13, 32.42], [3.76, 2.02, 31.11], [1.87, 2.98, 28.38], [3.75, 3.99, 27.06], [3.75, 1.88, 25.73], [1.87, 2.84, 23.25], [3.76, 3.91, 22.09], [1.89, 1.75, 19.56], [3.75, 6.25, 33.75], [1.87, 1.0, 32.42], [1.87, 5.15, 31.11], [3.75, 6.11, 28.38], [1.86, 0.86, 27.06], [1.86, 5.01, 25.73], [3.76, 6.14, 23.27], [1.87, 0.74, 21.95], [1.87, 4.82, 20.75]], "relaxed_positions_A": [[0.0, 2.13, 6.57], [1.89, 0.0, 6.57], [0.0, 4.61, 6.57], [1.89, 4.14, 8.46], [0.0, 0.0, 8.46], [1.89, 1.66, 8.46], [0.0, 2.13, 10.35], [1.89, 0.0, 10.35], [0.0, 4.61, 10.35], [1.89, 4.14, 12.23], [0.0, 0.0, 12.23], [1.89, 1.66, 12.23], [-0.0, 2.14, 14.13], [1.89, -0.0, 14.12], [-0.0, 4.63, 14.13], [1.89, 4.18, 16.08], [-0.0, 0.04, 16.01], [1.89, 1.68, 15.96], [-0.0, 2.12, 17.91], [1.89, -0.05, 17.9], [-0.0, 4.65, 17.84], [1.87, 3.05, 33.75], [3.76, 4.07, 32.42], [3.76, 1.95, 31.11], [1.87, 2.91, 28.38], [3.76, 3.93, 27.06], [3.76, 1.82, 25.73], [1.87, 2.82, 23.25], [3.76, 3.88, 22.06], [1.89, 1.73, 19.55], [3.76, 6.19, 33.75], [1.87, 0.94, 32.42], [1.87, 5.09, 31.11], [3.76, 6.05, 28.38], [1.87, 0.8, 27.06], [1.87, 4.95, 25.73], [3.76, 6.09, 23.21], [1.87, 0.73, 21.93], [1.87, 4.83, 20.71]], "largest_force_eV_per_A": 0.039}, "notes_on_the_results": {"warnings": ["PtSe₂ has few states at its Fermi level, which its faces, strain or doping can therefore move, and it's calculated without spin–orbit coupling. On this k-mesh its slab shows a gap of 0.35 eV, within which that level is unsure, and the standard errors allow half of it.", "The joined cell has rearranged, moving an atom of Se in PtSe₂ by 2.0 Å, and another search could end elsewhere.", "The crystals have begun to react or mix, and the values include that. These atoms have lost at least half of their shortest bonds to their own crystal, and are bonded to the other: 1 Se of PtSe₂ (from Pt to Cu).", "The calculated cell of PtSe₂ differs in shape from its measured one by over 5%, so the fit and the strains may not be the real crystal's."]}, "run_times": ["structure search with the learned potential PET-MAD and D3 (39 atoms): 96 s on 16 vCPUs (AMD EPYC).", "r²SCAN+rVV10 relaxation of a slab in our DFT code, 3 runs (18 to 39 atoms): 27 to 309 s each on 16 vCPUs (AMD EPYC, Intel Xeon).", "r²SCAN+rVV10 single point of a slab in our DFT code (39 atoms): 354 s on 60 vCPUs (Intel Xeon).", "r²SCAN+rVV10 single point of a slab in our DFT code, 2 runs (18 to 21 atoms): 81 to 165 s each on 16 vCPUs (AMD EPYC)."]}